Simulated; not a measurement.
{"formula": "Ca3(PO4)2", "space_group": "R-3m", "property": "point defect", "of": {"defect": "Cl on O's site", "site": ["O", "18h", 0.1602, 0.8398, 0.567]}, "method": {"name": "HSE06 supercell at one k-point, with the atoms held where r²SCAN left them after a search in PBEsol, and corrected for its size", "program": "VASP 6.6.1, with our DFT code for the band gap and the permittivities, and pydefect 0.10.1 for the correction"}, "notes": ["Charges from +1 to −1 were calculated, in a supercell of 78 atoms whose images lie 10.1 Å apart. There, at one mean-value k-point, away from Γ, VASP relaxed twelve defect structures with PBEsol, and then, with r²SCAN, the best at each charge that the defect held. A relaxation stops, often at its first step in the second functional, once it is predicted to gain under 4 meV more in the first or 8 meV in the second, and that gain is counted. One that runs out of steps may have up to 50 meV left. The size correction (after Kumagai and Oba) uses a static permittivity of 9 to 35 by axis. Of two sites it is on the one that is lowest at a charge of +1, by 0.13 eV in PBEsol. Its other charges were started only there, and on another site its levels may differ.", "Only the nearest neighbours are listed, so longer bonds may be left out.", "The remaining notes are on the crystal's structure and ground state.", "The measured crystal that matches it was made under high pressure, and may be only metastable at normal pressure.", "A real form can lie above another if it is made at high pressure or temperature. DFT can also misrank two forms, as r²SCAN puts rutile above anatase, and hcp Co above bcc.", "The gap in r²SCAN is typically 20 to 30% too narrow, by our tests."], "caution": "Some of these results are doubtful; see the notes after them.", "structure": {"cell": {"a": 5.245, "c": 18.638}, "sites": [["Ca", "3a", 0, 0, 0], ["Ca", "6c", 0, 0, 0.2032], ["P", "6c", 0, 0, 0.4051], ["O", "6c", 0, 0, 0.3233], ["O", "18h", 0.1602, 0.8398, 0.567]], "relaxed_in": "r²SCAN", "starting_structure": "a measured one from the Crystallography Open Database"}, "values": {"host_band_gap_eV": 7.48, "stable_charges": [1, -1], "transition_levels": [{"charges": "+1/-1", "above_valence_band_eV": 4.85, "below_conduction_band_eV": 2.63}]}, "ground_state": {"method": "r²SCAN", "program": "our DFT code", "energy_above_hull_meV_per_atom": 15, "magnetic_order": "none"}, "notes_on_the_results": {"notes": ["VASP then ran HSE06 on three of the defect's structures and on the perfect cell, with the atoms held. Those are the states that were stable in r²SCAN or might become so, and the hybrid hasn't tested any other charge. The valence-band top is the perfect cell's highest level, moved by r²SCAN's step from its k-point to the true top, and the gap of 7.5 eV is HSE06's by our DFT code.", "As the Fermi level rises through the gap, the defect's charge goes from +1 to −1. (+1/−1) lies 4.85 eV above the valence-band top and 2.63 eV below the conduction-band bottom. It takes more than one electron at once (negative U), and there the charge 0 lies 0.73 eV higher.", "Counting from the valence-band top, the study from r²SCAN's energies, in the same gap, has (+1/−1) at 4.85 eV.", "At a charge of +1, it has 1 P at 2.05 Å and 4 Ca at 2.69 to 2.90 Å, where O had 1 P at 1.55 Å and 4 Ca at 2.43 to 2.68 Å. At a charge of −1, it has 4 Ca at 2.56 to 2.73 Å, 6 O at 2.69 to 3.10 Å and 1 P at 2.88 Å, where O had 1 P at 1.55 Å, 4 Ca at 2.43 to 2.68 Å and 6 O at 2.51 to 2.89 Å, and lies 0.4 Å off the site, and one P atom has moved 1.1 Å away from the defect's site.", "HSE06 often makes so wide a gap too narrow, by a few tenths of an eV or, in the widest, by over 2 eV, so levels may lie further from one edge or both than is given, and one just inside the true gap may be missed.", "The remaining notes are on the crystal's structure and ground state.", "The crystal lies 15 meV per atom above another structure of this formula, one from the Materials Project in space group R3."], "on_the_method": {"known_error": "Twenty donors' levels were 0.13 eV from measured ones on average, but the eight deeper than 0.1 eV were 0.3 off and the worst 1.2."}}, "run_times": {"this_property": ["Our DFT code, r²SCAN single point (13 atoms, 108 k-points): 6 s on 4 vCPUs (Intel Xeon).", "Our DFT code, HSE06 single point with band energies (13 atoms, 36 k-points, bands at 1 k-point): 14 s on 16 vCPUs (AMD EPYC).", "Our DFT code, r²SCAN single point with band energies (13 atoms, 196 k-points, bands at 4 k-points): 7 s on 4 vCPUs (Intel Xeon).", "Our DFT code, r²SCAN DFPT Γ-point phonons, permittivity and Born charges with their ground state (13 atoms, 108 k-points, further k-points of its own for the field's response): 18 s on 16 vCPUs (AMD EPYC).", "pydefect, finite-size charge corrections, 13 runs: 2 to 3 s each on 4 vCPUs, summing to 32 s.", "Its runs, timed or not, include those on the perfect crystal, and the semilocal search for the defect's structures."]}}